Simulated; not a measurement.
{"formula": "PdInTe4", "space_group": "C2/m", "property": "Bader charges", "method": {"name": "r²SCAN+rVV10, with Bader's analysis of the density", "program": "our DFT code", "known_error": "In our tests on over 100 crystals, our DFT code's and VASP's mean charges of an element differed by 0.01 e in the median, and by about 0.3 e at most, in perchlorates, where our DFT code's match a calculation with all the electrons."}, "notes": ["Sites are numbered by element in the order of the structure's list, and are given only where an element's atoms differ by 0.05 e or more.", "A Bader charge is not an oxidation state: in a salt it's usually smaller, and in an alloy it also counts how the atoms share the space.", "Our own script averages the atoms' charges, and gives any maximum of the density on a bond between two like atoms of a non-metal or metalloid to those atoms.", "Electrons between the atoms, as in an electride, count as an atom's unless the density has a maximum there.", "The values leave out spin–orbit coupling."], "values": {"mean_charges_e": {"Pd": -0.12, "In": 0.75, "Te": -0.16}, "charges_of_unlike_sites_e": {"Te1": -0.19, "Te2": -0.12}, "mean_basin_volumes_Å3": {"Pd": 18.7, "In": 20.1, "Te": 31.3}}, "structure": {"cell": {"a": 12.838, "b": 4.161, "c": 7.293, "beta": 122.68}, "sites": [["Pd", "2a", 0, 0, 0], ["In", "2d", 0, 0.5, 0.5], ["Te", "4i", 0.1415, 0, 0.8241], ["Te", "4i", 0.3649, 0, 0.7277]], "relaxed_in": "r²SCAN+rVV10", "starting_structure": "a calculated one from the Alexandria database"}, "ground_state": {"method": "r²SCAN+rVV10", "program": "our DFT code", "energy_above_hull_meV_per_atom": 76, "magnetic_order": "none"}, "run_times": {"this_property": ["Our DFT code, r²SCAN+rVV10 single point with Bader charges (6 atoms, 540 k-points): 19 s on 16 vCPUs (AMD EPYC)."]}}